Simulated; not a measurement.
{"formula": "Mo2NiRu", "space_group": "P4/mmm", "property": "relaxed structure and formation energy", "method": {"name": "r²SCAN", "program": "dft", "known_error": "On alloys and other crystals with few anions or none in our tests, it missed measured formation enthalpies by 0.05 eV per atom and volumes by 1.5% on average. Its competing phases and elements may have used any of our builds. Put on one zero, their energies agreed within 0.13 meV per atom in nine of ten, but about one magnetic run in fifty ended in another state."}, "notes": ["A learned potential took the relaxation's first steps, and DFT finished it. No distortion of lower symmetry was looked for, except any that an order of spins or orbitals brings, so the crystal may be unstable against one.", "The hull is built from a list of measured and predicted phases of these elements, in the same method. Most of those were relaxed by a learned potential and then loosely by DFT, which in a few left the potential's cell as it was.", "In our tests the cohesive energies of 22 transition metals missed by 0.4 eV per atom on average, and a compound carries its elements' errors in proportion.", "The states at the Fermi level are averaged over about 0.1 eV.", "The formation energy is relative to bcc Mo, ferromagnetic fcc Ni and hcp Ru.", "Our list of phases has no other structure of this formula, so none was compared."], "values": {"formation_energy_eV_per_atom": 0.001, "energy_above_hull_meV_per_atom": 36, "cohesive_energy_eV_per_atom": 5.55, "band_gap_eV": 0.0, "states_at_fermi_level_per_eV_per_atom": 0.65, "unenhanced_sommerfeld_coefficient_mJ_per_K2_per_mol_of_atoms": 1.54, "density_g_per_cm3": 10.65, "volume_Å3_per_atom": 13.71, "magnetic_order": "none", "dimensions_of_bonding": 3, "is_polar": false, "nearest_neighbours_Å": {"Mo–Mo": 2.68, "Ni–Ru": 2.68}, "neighbours": {"Mo": "4 Mo at 2.68 Å, 4 Ni at 2.69 Å and 4 Ru at 2.69 Å [cuboctahedron]", "Ni": "4 Ru at 2.68 Å and 8 Mo at 2.69 Å [cuboctahedron]", "Ru": "4 Ni at 2.68 Å and 8 Mo at 2.69 Å [cuboctahedron]"}, "shortest_distances_of_other_pairs_Å": {"Ni–Ni": 3.79, "Ru–Ru": 3.79}, "lowest_mixture_of_other_formulas": [{"formula": "MoNi3", "space_group": "Pmmn", "share_of_atoms": 0.333, "formation_energy_eV_per_atom": -0.054, "structure_is_from": "the Materials Project"}, {"formula": "MoRu3", "space_group": "P6_3/mmc", "share_of_atoms": 0.333, "formation_energy_eV_per_atom": -0.05, "structure_is_from": "the Materials Project"}, {"formula": "Mo", "share_of_atoms": 0.333}], "energy_above_that_mixture_meV_per_atom": 36}, "structure": {"cell": {"a": 3.79, "c": 3.817}, "sites": [["Mo", "2e", 0, 0.5, 0.5], ["Ni", "1a", 0, 0, 0], ["Ru", "1c", 0.5, 0.5, 0]], "relaxed_in": "r²SCAN", "before_relaxation": {"source": "a calculated one from the Alexandria database", "space_group": "P4/mmm", "cell": {"a": 3.826, "c": 3.849}, "sites": [["Mo", "2e", 0, 0.5, 0.5], ["Ni", "1a", 0, 0, 0], ["Ru", "1c", 0.5, 0.5, 0]]}}, "notes_on_the_results": {"notes": ["No lower state came from starting with parallel or opposed spins."]}, "run_times": {"relaxation_and_ground_state": ["The learned potential PET-OMat, first guess at the structure, which DFT may not use (4 atoms): 8 s on 4 vCPUs (Intel Xeon).", "r²SCAN single point, 11 runs: from 6 s (4 atoms, 150 k-points, spin-polarised) to 23 s (8 atoms, 300 k-points, spin-polarised, light settings) on 4 vCPUs, summing to 2.1 min.", "r²SCAN relaxation (4 atoms, 686 k-points, 4 steps): 8 s on 4 vCPUs (Intel Xeon).", "r²SCAN relaxation (4 atoms, 3,920 k-points, 5 steps): 8 s on 16 vCPUs (AMD EPYC).", "r²SCAN single point with band energies (4 atoms, 768 k-points, bands at 322 k-points): 10 s on 4 vCPUs (Intel Xeon).", "Together these used 12 vCPU-minutes."]}}